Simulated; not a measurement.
{"formula": "Tl2CeBiS4", "space_group": "P2/m", "property": "magnetic ground state among collinear orders", "method": {"name": "r²SCAN+rVV10", "program": "dft", "known_error": "On compounds of Ce, Yb and the actinides in our tests, it told rightly whether a magnet has a net moment or is an antiferromagnet in 29 of 41, and gave moments to 30 of 43 that have no magnetic order. Its competing phases and elements may have used any of our builds. Put on one zero, their energies agreed within 0.13 meV per atom in nine of ten, but about one magnetic run in fifty ended in another state."}, "notes": ["The moments are spins alone, and a site's is that within a sphere whose radius is about 0.4 of its atom's shortest bond.", "The values with spin–orbit coupling rest on a further run, with no atom moved and the spins started along c. All the others leave it out. A small change in Ce's spin doesn't show that the coupling matters little.", "r²SCAN leaves the 4f electron of trivalent Ce at the Fermi level, which can make an insulator a metal. A partly filled 4f shell has several states in r²SCAN, and a calculation can end in one that is up to 0.1 eV per atom above the lowest.", "Beside the open 4f shell of trivalent Ce, Eu or Yb, the gap in r²SCAN+rVV10 usually opens at the 4f levels, and was 4 to 8 times too narrow in our tests on five oxides.", "With spin–orbit coupling a gap in r²SCAN+rVV10 is usually too narrow, so it needn't be nearer the real one than the gap without.", "The moment on Ce is the spin alone, without the orbital moment, which opposes the spin and is usually larger."], "caution": "Some of these results are doubtful; see the notes after them.", "structure": {"cell": {"a": 7.178, "b": 4.148, "c": 7.753, "beta": 107.99}, "sites": [["Tl", "1a", 0, 0, 0], ["Tl", "1e", 0.5, 0.5, 0], ["Ce", "1f", 0, 0.5, 0.5], ["Bi", "1g", 0.5, 0, 0.5], ["S", "2m", 0.2374, 0, 0.7084], ["S", "2n", 0.2642, 0.5, 0.2901]], "relaxed_in": "r²SCAN+rVV10", "starting_structure": "a calculated one from the Alexandria database"}, "values": {"magnetic_order": "antiferromagnetic", "kind_of_order_is_decided_in_this_method": true, "net_moment_μB_per_formula_unit": 0.0, "site_moments_μB": {"Ce": [0.99, -0.99]}, "with_spin_orbit": {"sizes_of_spin_moments_μB": {"Ce": 0.94}}, "without_it_on_the_same_k_points": {"sizes_of_spin_moments_μB": {"Ce": 0.99}}, "list_of_orders": [{"order": "spins opposed in half of the Ce–Ce pairs at 4.15 Å, none at 7.18 Å and all at 7.75 Å", "energy_meV_per_magnetic_atom": -191}, {"order": "the ground state's order (spins opposed in all of the Ce–Ce pairs at 4.15 Å, none at 7.18 Å and all at 7.75 Å)", "energy_meV_per_magnetic_atom": -1.3}, {"order": "spins opposed in none of the Ce–Ce pairs at 4.15 Å, none at 7.18 Å and all at 7.75 Å", "energy_meV_per_magnetic_atom": -0.9}, {"order": "spins opposed in all of the Ce–Ce pairs at 4.15 Å, none at 7.18 Å and none at 7.75 Å", "energy_meV_per_magnetic_atom": -0.7}, {"order": "parallel spins", "energy_meV_per_magnetic_atom": 0}]}, "ground_state": {"method": "r²SCAN+rVV10", "program": "dft", "energy_above_hull_meV_per_atom": 2}, "notes_on_the_results": {"notes": ["By their coarse meshes of k-points, the list's energies can be several meV off.", "Spins are opposed in all of the Ce–Ce pairs at 4.15 Å. The spins form alternating (011) layers, 3.6 Å apart.", "This is the lowest state found from 13 collinear starts. The list's distances and energies, per Ce, are from rougher runs with fewer k-points, on the structure relaxed from parallel spins. With the full k-points, and relaxed only where that promised a gain, this state lies 1.9 meV per Ce below parallel spins. Relaxing this order promised next to no gain, so its structure is the one to which the parallel start relaxed. The order that is lowest in the list ends 1.0 meV per Ce above this one. The list leaves out further states, from −0.6 up.", "The list's differences are far larger than the final runs', so its states probably have other fillings of the orbitals, and those differences aren't couplings of the spins."]}}